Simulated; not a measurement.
{"material": "amorphous Si₅₁La₃₄B₁₅ oxide", "family": "silicate glasses and oxynitrides", "design": {"base": "Si", "second": "B", "second_percent": 15, "third": "La", "third_percent": 34, "fourth": null, "fourth_percent": 0, "nitrogen": 0}, "nominal_atomic_percent": {"B": 5.44, "La": 12.34, "O": 63.7, "Si": 18.51}, "method": "One cell of this glass, which learned potentials quenched from the melt and DFT then relaxed. One cell's values scatter about the glass's. Springs kept the hot anions from pairing. So fast a quench leaves more disorder than a real glass has, and the composition may really crystallise or unmix. VASP then calculated the cells in r²SCAN+rVV10 at one k-point, without spin. A cell counts as relaxed if no force is over 0.15 eV/Å. A learned potential proposes how the ions follow a strain or a field, and directions in which it slides are pinned. That can leave one cell's modulus a fifth too high. The moduli are Voigt's averages, an upper bound. Neighbours are counted within 1.32 times the cation's usual distance to its three nearest anions, and their means are over the cations. The mean bond length averages each kind of bond's median. The formation energy is from the elements' crystals and molecules, whose runs had their own cutoff and k-meshes, with no correction. The electrons' responses are plain r²SCAN's. The spectrum is of independent electrons on a finer mesh, with the empty bands raised by HSE06's shift. Tauc's line is fitted where α is 30,000 to 200,000 per cm, and no gap is given where it ends well below the cells' lowest transitions. The index is at 633 nm, from ε∞ in a finite field, with that spectrum's dispersion.", "check_against_measurements": {"summary": "Against measurements on dense films and bulk glasses of oxides and oxynitrides, this method's mean error, and its root-mean-square error in a change, were: density 1% low and 5% (45 cases); Young's modulus 18% low and 21% (29 cases); index 1% high and 3% (34 cases); dielectric constant κ 3% low and 37% (76 cases); Tauc gap 13% low and 23% (31 cases, and 1 with no value). Over amorphous materials of all sorts, they were 1% high and 2% for 50 bond lengths, and 1% high and 13% for 53 coordination numbers. No formation energy or thermal conductivity was compared.", "properties": {"density": {"bar": "met", "least_change_taken_as_resolved": "12%"}, "Young's modulus": {"bar": "missed, with an error in a change of 21% (23% among films), against a bar of 11% and 64% for predicting no change", "least_change_taken_as_resolved": "26%"}, "refractive index": {"bar": "missed, with an error in a change of 4.1% among films, against a bar of 3.5% and 19% for predicting no change", "least_change_taken_as_resolved": "7%"}, "dielectric constant κ": {"bar": "missed, with an error in a change of 37% (45% among films), against a bar of 15% and 90% for predicting no change", "least_change_taken_as_resolved": "45%"}, "Tauc gap": {"bar": "missed, with an error in a change of 23%, against a bar of 9% and 39% for predicting no change", "least_change_taken_as_resolved": "26%"}, "mean bond length": {"bar": "missed, with an error in a change of 2.7% among films, against a bar of 2% and 22% for predicting no change", "least_change_taken_as_resolved": "4%"}, "mean coordination number": {"bar": "missed, with an error in a change of 13% (15% among films), against a bar of 10% and 69% for predicting no change", "least_change_taken_as_resolved": "17%"}}}, "known_limit": "In the comparison with measurements, five of nine films with much La or Zr had a calculated κ of 1.6 to 1.8 times the measured one, though two of LaLuO₃ had a third too little. So a rise in κ that comes from adding either may not be real.", "atoms_in_the_cell": {"B": 5, "La": 13, "O": 65, "Si": 19}, "density_g_per_cm3": 4.033, "youngs_modulus_gpa": 70.344, "mean_coordination": 4.892, "mean_bond_length_angstrom": 2.034, "formation_energy_ev_per_atom": -3.232, "bulk_modulus_gpa": 59.05, "shear_modulus_gpa": 27.025, "failures": [], "structure_from_the_learned_potential": {"cubic_cell_side_angstrom": 11.264, "positions_angstrom": {"B": [[3.055, 8.967, 5.505], [9.296, 4.611, 9.325], [6.171, 8.889, 11.196], [5.163, 1.352, 3.525], [3.775, 7.024, 4.112]], "La": [[1.163, 4.123, 10.329], [6.917, 7.479, 3.231], [4.22, 4.26, 2.011], [6.038, 4.369, 5.066], [8.249, 9.553, 8.895], [7.96, 3.413, 1.99], [2.554, 5.376, 6.377], [7.692, 10.955, 1.914], [0.898, 0.485, 8.851], [7.786, 1.996, 7.698], [9.218, 6.943, 0.034], [0.401, 1.232, 1.893], [3.79, 9.987, 2.583]], "O": [[1.599, 10.761, 3.49], [7.998, 4.848, 9.751], [5.376, 9.611, 10.23], [7.179, 8.143, 10.653], [11.051, 10.698, 5.533], [10.291, 5.079, 10.077], [8.752, 9.818, 6.271], [6.317, 5.262, 2.883], [6.703, 4.024, 7.445], [1.012, 5.991, 2.093], [9.289, 0.851, 9.112], [7.262, 9.929, 4.179], [2.58, 8.185, 1.77], [3.449, 3.357, 5.642], [9.651, 5.331, 1.725], [3.658, 5.686, 4.076], [3.61, 0.4, 9.806], [4.655, 7.799, 3.467], [9.449, 3.904, 8.15], [6.215, 3.869, 0.517], [6.361, 2.13, 9.536], [10.11, 8.628, 4.143], [9.927, 2.183, 3.311], [10.313, 2.902, 5.978], [6.365, 10.925, 6.641], [11.179, 0.154, 10.835], [10.103, 10.627, 2.39], [1.853, 1.982, 10.713], [8.042, 1.051, 5.474], [0.394, 3.63, 1.333], [11.138, 8.248, 1.599], [1.224, 7.673, 8.475], [6.858, 1.454, 0.783], [10.955, 4.472, 3.881], [2.608, 9.372, 9.963], [5.627, 2.639, 3.353], [5.564, 0.291, 2.81], [1.237, 7.189, 10.99], [4.166, 1.071, 4.473], [2.064, 9.781, 5.934], [0.402, 4.988, 7.039], [4.151, 10.099, 7.956], [0.446, 2.672, 8.315], [8.689, 8.448, 1.945], [10.739, 8.122, 6.564], [2.478, 2.653, 3.216], [8.344, 3.897, 4.439], [3.318, 5.01, 11.215], [6.969, 6.7, 5.406], [3.579, 7.073, 9.606], [9.438, 1.673, 0.6], [1.798, 1.202, 5.504], [7.147, 6.511, 8.052], [4.346, 9.483, 5.473], [9.796, 7.739, 9.103], [5.95, 9.116, 1.243], [10.869, 9.884, 8.416], [2.837, 7.708, 5.023], [2.814, 0.213, 1.087], [4.824, 6.175, 6.717], [4.384, 2.235, 0.222], [2.876, 4.743, 8.692], [5.418, 5.189, 9.538], [8.652, 10.48, 10.943], [6.115, 8.544, 7.222]], "Si": [[3.86, 5.449, 9.754], [1.316, 10.972, 5.037], [9.597, 0.556, 10.716], [10.891, 3.644, 7.308], [9.866, 3.326, 4.446], [6.008, 2.408, 11.076], [4.01, 10.122, 9.567], [11.007, 8.304, 8.163], [1.276, 7.428, 1.389], [6.753, 5.064, 8.675], [2.929, 2.161, 4.681], [10.19, 9.316, 5.609], [3.185, 1.21, 11.178], [2.166, 7.812, 9.799], [6.213, 6.967, 6.795], [10.079, 9.052, 2.558], [11.12, 4.822, 2.285], [7.618, 10.794, 5.468], [5.21, 9.801, 6.794]]}}, "structure_relaxed_by_dft": {"cubic_cell_side_angstrom": 11.223, "positions_angstrom": {"B": [[2.937, 9.06, 5.644], [9.373, 4.56, 9.266], [6.258, 8.521, 11.151], [5.113, 1.345, 3.453], [3.701, 7.164, 4.199]], "La": [[1.348, 3.737, 10.172], [6.83, 7.511, 3.212], [4.079, 4.331, 2.068], [6.055, 4.402, 5.072], [8.074, 9.112, 8.817], [7.836, 3.38, 1.986], [2.556, 5.358, 6.361], [7.572, 10.892, 1.706], [0.671, 0.395, 8.53], [7.656, 2.03, 7.729], [9.453, 6.786, 0.065], [0.227, 1.104, 1.894], [3.654, 10.025, 2.508]], "O": [[1.529, 10.613, 3.579], [8.097, 4.94, 9.716], [5.53, 8.98, 9.995], [7.356, 7.792, 10.782], [10.928, 10.751, 5.612], [10.437, 4.826, 10.03], [8.631, 9.809, 6.258], [6.219, 5.311, 2.931], [6.748, 4.181, 7.443], [1.051, 5.874, 1.942], [9.32, 1.039, 9.004], [7.267, 10.062, 4.085], [2.685, 8.058, 1.701], [3.558, 3.34, 5.688], [9.69, 5.09, 1.629], [3.578, 5.826, 4.09], [4.356, 11.144, 10.716], [4.592, 7.98, 3.612], [9.416, 3.908, 8.051], [6.076, 3.955, 0.556], [6.166, 2.282, 9.5], [10.048, 8.66, 4.163], [9.78, 2.182, 3.248], [10.324, 2.91, 5.872], [6.319, 11.03, 6.567], [11.126, 0.262, 10.704], [9.951, 10.534, 2.306], [2.267, 1.487, 9.95], [8.051, 1.162, 5.517], [0.554, 3.451, 1.236], [11.196, 8.203, 1.733], [1.231, 7.711, 8.383], [6.707, 1.535, 0.756], [11.01, 4.373, 3.776], [2.688, 9.358, 9.91], [5.624, 2.621, 3.361], [5.455, 0.291, 2.678], [1.152, 7.285, 10.915], [4.102, 1.048, 4.388], [1.929, 9.848, 6.132], [0.389, 5.034, 6.961], [4.302, 10.379, 8.157], [0.481, 2.668, 8.151], [8.701, 8.266, 1.936], [10.651, 8.097, 6.512], [2.519, 2.827, 3.282], [8.34, 3.996, 4.394], [3.266, 5.016, 11.161], [6.931, 6.767, 5.414], [3.512, 7.032, 9.521], [9.256, 1.532, 0.609], [1.764, 1.261, 5.471], [7.096, 6.687, 8.069], [4.183, 9.65, 5.605], [9.765, 7.403, 8.988], [5.93, 8.948, 1.169], [10.585, 9.699, 8.49], [2.745, 7.808, 5.128], [2.5, 0.479, 1.206], [4.775, 6.224, 6.73], [4.197, 2.347, 0.258], [2.961, 4.651, 8.64], [5.459, 5.297, 9.559], [8.534, 10.437, 10.677], [6.001, 8.638, 7.16]], "Si": [[3.871, 5.439, 9.718], [1.249, 10.976, 5.099], [9.515, 0.553, 10.564], [10.847, 3.671, 7.206], [9.828, 3.34, 4.375], [5.829, 2.513, 11.051], [4.229, 9.91, 9.715], [10.903, 8.16, 8.117], [1.327, 7.367, 1.36], [6.805, 5.193, 8.699], [2.95, 2.206, 4.698], [10.084, 9.332, 5.628], [3.255, 1.06, 11.147], [2.138, 7.825, 9.728], [6.135, 7.05, 6.774], [10.019, 8.969, 2.569], [11.182, 4.643, 2.17], [7.589, 10.872, 5.422], [5.146, 9.969, 6.843]]}}, "run_times": ["melt and quench on the learned potential PET-MAD-S 1.6 (with VASP's single points, to correct its pressure), 6 runs (99 to 102 atoms): 5,906 to 7,554 s each on 4 vCPUs (AMD EPYC).", "r²SCAN+rVV10 relaxation in VASP, 6 runs (99 to 102 atoms): 336 to 1,989 s each on 16 vCPUs (AMD EPYC, Intel Xeon).", "r²SCAN response to a field in VASP, 4 runs (99 to 102 atoms): 989 to 2,561 s each on 16 vCPUs (AMD EPYC, Intel Xeon).", "r²SCAN response to a field in VASP (again, by damped steps, as the Born charges had missed their sum rule), 2 runs (99 to 102 atoms): 1,177 to 2,355 s each on 16 vCPUs (AMD EPYC, Intel Xeon).", "r²SCAN+rVV10 force constants in VASP, 4 runs (99 to 102 atoms): 582 to 1,969 s each on 16 vCPUs (AMD EPYC, Intel Xeon).", "r²SCAN+rVV10 elastic constants in VASP, 6 runs (99 to 102 atoms): 885 to 4,131 s each on 16 vCPUs (AMD EPYC, Intel Xeon).", "HSE06 levels in VASP, 4 runs (99 to 102 atoms): 224 to 403 s each on 16 vCPUs (AMD EPYC).", "r²SCAN optical spectrum in VASP, 4 runs (99 to 102 atoms): 630 to 1,383 s each on 16 vCPUs (AMD EPYC, Intel Xeon)."]}